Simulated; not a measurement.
{"formula": "Ba2ScPuO6", "space_group": "Fm-3m", "property": "refractive index and optical absorption", "method": {"name": "r²SCAN by independent particles, moved to HSE06's gap, without excitons, local fields, phonons or spin–orbit coupling", "program": "dft", "known_error": "We have no test on magnets, and in our tests on 54 other crystals with direct gaps over 1.2 eV, it missed the refractive index measured below the gap by 3% on average."}, "notes": ["Spin–orbit coupling, which is left out, splits a partly filled f shell, and may change the gap and this spectrum markedly.", "The onsets share the error of HSE06's gap. We have no test on such magnets, and in our tests on four magnetic dioxides of actinides HSE06 missed the measured gap by 0.3 eV on average.", "The remaining notes are on the crystal's structure and ground state.", "A partly filled 5f shell has several states in r²SCAN, and a calculation can end in one that is up to 0.1 eV per atom above the lowest, with another gap and another ranking of the magnetic orders.", "r²SCAN puts the filled 5f levels of plutonium too high and the empty ones too low, so the real gap may be much wider than r²SCAN's, as it was by 1.5 to 2 eV in our tests of three dioxides.", "r²SCAN can choose the wrong magnetic order, or give one to a crystal that really has none."], "caution": "Some of these results are doubtful; see the notes after them.", "structure": {"cell": {"a": 8.469}, "sites": [["Ba", "8c", 0.25, 0.25, 0.25], ["Sc", "4a", 0, 0, 0], ["Pu", "4b", 0.5, 0.5, 0.5], ["O", "24e", 0.2487, 0, 0]], "relaxed_in": "r²SCAN", "starting_structure": "a calculated one from the Alexandria database"}, "values": {"refractive_index_at_long_wavelengths": 2.07, "electronic_permittivity": 4.28, "refractive_index_at_589_nm": 2.13, "abbe_number": null, "onset_of_direct_absorption_at_1_per_μm_eV": 2.73, "onset_above_band_gap_eV": 0.03, "onset_of_direct_absorption_at_10_per_μm_eV": 4.11, "direct_absorption_at_589_nm_per_μm": 0, "efficiency_of_an_ideal_solar_cell_0.5_μm_thick_by_direct_absorption_percent": 6.0}, "ground_state": {"method": "r²SCAN", "program": "dft", "energy_above_hull_meV_per_atom": 0, "magnetic_order": "ferromagnetic", "kind_of_order_is_decided_in_this_method": false}, "notes_on_the_results": {"notes": ["Every transition is moved up by 1.80 eV, which makes the least direct gap 2.70 eV, as in HSE06. That is also its band gap.", "The transition across r²SCAN's least direct gap, at L, is forbidden or nearly so: its Kane energy 2|p|²/m is under 0.01 eV. No transition at that point up to 3.0 eV higher has a mean Kane energy of 1 eV.", "The polarisations' onsets lie close together: their spread, from where one reaches 1 per μm to where all do, is 0.02 eV.", "Up to 10 eV, the mean ε₂, smoothed by 0.1 eV, has 6 peaks, of which the lowest in energy and the most prominent are 0.34 at 2.9 eV, 1.1 at 4.2 eV, 4.5 at 6.4 eV and 5.0 at 8.9 eV.", "The mean index rises by 0.0619 from 656 to 486 nm, for an Abbe number of 18.2, which doesn't count, since the crystal absorbs at or near those wavelengths.", "Sunlight (AM1.5G) offers 4.0 mA/cm² above the band gap of 2.70 eV, of which a film 500 nm thick on a mirror, with no reflection at its front, absorbs 2.7. With only the radiative loss of a perfect absorber with that gap, a film's efficiency would be 6.0%. That is as uncertain as the absorption near the edge.", "The shift exceeds the gap that it corrects, so the strength of the absorption near the edge is uncertain. Where that absorption is strong, the index is uncertain too, even at long wavelengths. In a magnet one shift for all transitions is crude, and those within an ion's own shell, which colour many such crystals, are missing. Its magnetic order, with its orbitals, has less symmetry than the given structure, and so adds to any difference between polarisations. Domains, or warmth, would average that part out. With Pu, spin–orbit coupling could lower the edge by anything from almost nothing to about 1.2 eV, and no value from this spectrum is corrected for that. If p, d or f levels of Pu form a band edge, spin–orbit coupling mixes them, which can brighten a weak or forbidden transition, though not one that parity forbids. r²SCAN misplaces the f levels of Pu, so the transitions from or to them are unreliable.", "The order of its spins splits polarisations that the given structure makes alike, so the spread of the onsets is unsure, and the birefringence may owe something to that order.", "The remaining notes are on the crystal's structure and ground state.", "The ground state's moments on plutonium are the spins alone, without the orbital moments that spin–orbit coupling brings. The real moments on plutonium, and their order, may be quite different, or they may vanish.", "The magnetic order is undecided, since the lowest states are too close to rank with confidence."]}, "run_times": {"this_property": ["HSE06 single point, 2 runs (10 atoms, 4×4×4 k-mesh, spin-polarised): 83 s to 3.0 min each on 16 vCPUs.", "PBEsol+U single point, 2 runs (10 atoms, 16 k-points, spin-polarised): 8 to 10 s each on 4 vCPUs (Intel Xeon).", "PBEsol+U search for the lowest filling of the orbitals (10 atoms, 16 k-points, spin-polarised, light settings): 2.0 min on 4 vCPUs (Intel Xeon).", "r²SCAN single point with independent-particle optics, 2 runs (10 atoms, 7×7×7 k-mesh, spin-polarised): 98 s (1 k-point for the optics, 41 empty bands) and 20 min (60 empty bands, k·p interpolation between the k-points) on 4 vCPUs (Intel Xeon).", "Together these used 2.8 vCPU-hours."]}}